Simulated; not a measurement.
{"material": "ZrO2 with Sb on 6.25% of the cation sites and compensating vacancies on 1.56% of the O sites, stress-free", "series": ["ZrO2 with 2 X on cation sites and 1 anion vacancy, in a cell of 32 formula units, stress-free: the element X changes", "Fluorite oxides with 2 Sb on cation sites and 1 anion vacancy, in a cell of 32 formula units, stress-free: the host changes", "ZrO2 with 2n Sb on cation sites and n anion vacancies, in a cell of 32 formula units, stress-free: the number n changes"], "method": "Plane-wave PAW DFT in our DFT code, with static nuclei, in a neutral periodic cell of 32 formula units, Zr30Sb2O63. Structures were searched with the learned potential PET-MAD, which also proposed the steps, and relaxed on r²SCAN+rVV10's forces at the k-point (¼, ¼, ¼). Values in r²SCAN, PBEsol and LDA are each relaxed again in that functional, on its own lattice, and HSE06's are single points on the r²SCAN+rVV10 structures. Energies, gaps and charges are taken on four k-points that include Γ, after a search for lower electronic states, which also tries spin in the main method, and in the others if the gap is narrow. A gap is between the last filled and the first empty level there, a defect's included. The smooth cutoff is centred at 570 eV, or 510 eV in HSE06. The cell's edges are free and its angles held, but for the monoclinic phase's own. The polar phase's long axis is a, its polar and spacer layers alternate along b, and its polar axis is c. Space groups are those of the pure oxides. Each phase was tested for a plateau by relaxing its atoms further, towards 0.001 eV/Å, and then its cell if they moved, and any fall of over 0.5 meV per formula unit was kept. The cations are in one fixed quasi-random arrangement. Coordinations are Hoppe's effective ones, with their weighted bond lengths. PET-MAD tried each compensating vacancy or guest anion on each site in turn, separately in each stress-free phase. The search for the tetragonal phase leans against forms in which Hf and Zr lose their eighth bond, and of two searches for a sevenfold phase, one that keeps it whole is preferred to one that half collapses. Two cells' levels are lined up by the mean electrostatic potential at their O atoms. There is no vibrational, surface or interface energy.", "known_errors": ["The checks against measurements give mean differences, for r²SCAN+rVV10 unless another method is named. Our marks were set beforehand. A value's is in brackets, and changes between compositions or stresses have to be within 50% of their size, with 80% going the right way.", "The polar phase's lattice constants, against measured ones of HfO2 with Ce, Y or Zr and of ZrO2: 0.6% off on 16 values (mark 1%). This met our marks.", "The HSE06 gap, against a film of Hf0.5Zr0.5O2: 6% too high on 1 value (mark 10%). This met our marks.", "The tetragonal phase's energy over the monoclinic's at 0 K, against the heats of that change in hot HfO2 and ZrO2: 28% too high on 2 values (mark 30%); the change is 98% off. This missed our marks.", "Whether the dopants with which one lab found a high remanent polarisation (Y, La, Sr, Ba, Nd, Sm and Er) favour polar over monoclinic HfO2, at 6.25%, more than those with a low one (Al, Ga, In, Mg, Co and Ni): 42 of 42 pairs go the right way. This met our marks. The order within either group wasn't tested.", "Which way HfO2's phases move with more Y, Sr, Ba, Mg or Ce, against experiment: 5 of 6 go the right way. This met our marks. The wrong one is Mg's.", "Other dopants weren't checked, nor the effects of vacancies or strain.", "VASP's r²SCAN+rVV10 differs by 6% on 23 energies (of 36 meV per formula unit on average).", "In undoped crystals, on 33 energies (of 47 meV per formula unit on average), the differences from the RPA are 6% for r²SCAN+rVV10, 33% for r²SCAN, 13% for PBEsol, 35% for LDA and 50% for HSE06.", "A doped cell's stress-free phases are searched twice, the second time harder. So a lower form may remain.", "Another quasi-random arrangement of the dopants changed 84 energies between phases by 24% on average, and 28 meV per formula unit at most."], "doubts": ["Some of these results are doubtful; see the notes after them."], "energy_over_the_polar_phase_meV_per_formula_unit": {"monoclinic (P2₁/c)": {"r²SCAN+rVV10": -19.0, "r²SCAN": -34.6, "PBEsol": -37.8, "LDA": -25.4, "HSE06": -46.8, "methods_agree_on_the_sign": "yes"}, "antipolar orthorhombic (Pbca)": {"r²SCAN+rVV10": -2.1, "r²SCAN": 1.5, "PBEsol": -2.5, "LDA": -4.7, "HSE06": 3.7, "methods_agree_on_the_sign": "no"}, "tetragonal (P4₂/nmc)": {"r²SCAN+rVV10": 3.6, "r²SCAN": 5.8, "PBEsol": 5.1, "LDA": -9.6, "HSE06": 4.9, "methods_agree_on_the_sign": "no"}}, "lowest_of_these": {"r²SCAN+rVV10": "monoclinic", "r²SCAN": "monoclinic", "PBEsol": "monoclinic", "LDA": "monoclinic", "HSE06": "monoclinic"}, "r²SCAN+rVV10_over_the_polar_phase_in_two_other_quasi_random_arrangements_searched_once_meV_per_formula_unit": [{"monoclinic": -21.8, "antipolar": 13.5, "tetragonal": 8.5}, {"monoclinic": -23.8, "antipolar": -0.1, "tetragonal": -0.4}], "changes": {"from": "ZrO2, stress-free", "the monoclinic (P2₁/c) phase's energy over the polar phase's, in meV per formula unit": {"r²SCAN+rVV10": 15.2, "r²SCAN": 15.8, "PBEsol": 14.9, "LDA": 14.1, "HSE06": 15.9, "methods_agree_on_the_sign": "yes"}, "the antipolar orthorhombic (Pbca) phase's energy over the polar phase's, in meV per formula unit": {"r²SCAN+rVV10": 11.7, "r²SCAN": 11.5, "PBEsol": 8.7, "LDA": 8.5, "HSE06": 11.1, "methods_agree_on_the_sign": "yes"}, "the tetragonal (P4₂/nmc) phase's energy over the polar phase's, in meV per formula unit": {"r²SCAN+rVV10": -23.2, "r²SCAN": -24.6, "PBEsol": -20.9, "LDA": -19.7, "HSE06": -26.8, "methods_agree_on_the_sign": "yes"}, "the polar phase's gap, in eV": {"r²SCAN+rVV10": -1.87, "r²SCAN": -1.81, "PBEsol": -1.66, "LDA": -1.77, "HSE06": -2.27, "methods_agree_on_the_sign": "yes"}, "the polar phase's last filled and first empty levels, in eV": {"HSE06": [1.85, -0.42]}}, "phases": {"polar orthorhombic (Pca2₁)": {"search": "PET-MAD relaxed 91 starts, of which 91 kept this phase, and r²SCAN+rVV10 refined 6.", "r²SCAN+rVV10": {"a_b_c_A": [5.298, 5.069, 5.099], "volume_per_cation_site_A3": 34.23, "by_element": {"Sb": {"coordination": 4.9, "bond_A": 2.164, "bader_charge_e": 2.02}, "Zr": {"coordination": 6.6, "bond_A": 2.144, "bader_charge_e": 2.69}, "O": {"coordination": 3.4, "bond_A": 2.144, "bader_charge_e": -1.34}}, "mean_anion_shifts_from_fluorite_A": {"tetragonal_along_a": 0.359, "polar_along_c": 0.273, "antipolar_along_c": 0.288}, "rms_shift_from_the_pure_phase_A": 0.11}, "r²SCAN": {"a_b_c_A": [5.313, 5.082, 5.115]}, "PBEsol": {"a_b_c_A": [5.281, 5.06, 5.09]}, "LDA": {"a_b_c_A": [5.236, 5.025, 5.049]}, "gap_eV": {"r²SCAN+rVV10": 2.53, "r²SCAN": 2.59, "PBEsol": 2.21, "LDA": 2.13, "HSE06": 3.25}, "lowest_sites_found": [{"what": "anion vacancy", "bonded_sites": ["Sb", "Zr", "Zr"], "nearest_dopant_A": 2.0}]}, "monoclinic (P2₁/c)": {"search": "PET-MAD relaxed 91 starts, of which 91 kept this phase, and r²SCAN+rVV10 refined 13.", "r²SCAN+rVV10": {"a_b_c_A": [5.301, 5.137, 5.254], "angles_deg": [90.0, 90.0, 98.9], "volume_per_cation_site_A3": 35.34, "by_element": {"Sb": {"coordination": 4.6, "bond_A": 2.147, "bader_charge_e": 2.03}, "Zr": {"coordination": 6.7, "bond_A": 2.142, "bader_charge_e": 2.68}, "O": {"coordination": 3.4, "bond_A": 2.143, "bader_charge_e": -1.34}}}, "r²SCAN": {"a_b_c_A": [5.342, 5.165, 5.25], "angles_deg": [90.0, 90.0, 99.2]}, "PBEsol": {"a_b_c_A": [5.308, 5.138, 5.233], "angles_deg": [90.0, 90.0, 99.4]}, "LDA": {"a_b_c_A": [5.252, 5.095, 5.202], "angles_deg": [90.0, 90.0, 99.2]}, "gap_eV": {"r²SCAN+rVV10": 2.29, "r²SCAN": 2.38, "PBEsol": 1.98, "LDA": 1.9, "HSE06": 3.01}, "last_filled_and_first_empty_levels'_shifts_from_the_polar_phase_eV": {"HSE06": [0.06, -0.18]}, "lowest_sites_found": [{"what": "anion vacancy", "bonded_sites": ["Sb", "Zr", "Zr"], "nearest_dopant_A": 2.1}]}, "antipolar orthorhombic (Pbca)": {"search": "PET-MAD relaxed 91 starts, of which 91 kept this phase, and r²SCAN+rVV10 refined 6.", "r²SCAN+rVV10": {"a_b_c_A": [5.28, 5.041, 5.106], "volume_per_cation_site_A3": 33.98, "by_element": {"Sb": {"coordination": 5.2, "bond_A": 2.191, "bader_charge_e": 2.03}, "Zr": {"coordination": 6.8, "bond_A": 2.148, "bader_charge_e": 2.69}, "O": {"coordination": 3.4, "bond_A": 2.148, "bader_charge_e": -1.34}}}, "r²SCAN": {"a_b_c_A": [5.29, 5.056, 5.122]}, "PBEsol": {"a_b_c_A": [5.267, 5.032, 5.096]}, "LDA": {"a_b_c_A": [5.229, 4.996, 5.054]}, "gap_eV": {"r²SCAN+rVV10": 2.34, "r²SCAN": 2.43, "PBEsol": 2.05, "LDA": 1.98, "HSE06": 3.07}, "last_filled_and_first_empty_levels'_shifts_from_the_polar_phase_eV": {"HSE06": [0.05, -0.13]}, "lowest_sites_found": [{"what": "anion vacancy", "bonded_sites": ["Sb", "Zr", "Zr"], "nearest_dopant_A": 2.0}]}, "tetragonal (P4₂/nmc)": {"search": "PET-MAD relaxed 91 starts, of which 91 kept this phase, and r²SCAN+rVV10 refined 17.", "r²SCAN+rVV10": {"a_b_c_A": [5.226, 5.109, 5.097], "volume_per_cation_site_A3": 34.02, "by_element": {"Sb": {"coordination": 4.1, "bond_A": 2.098, "bader_charge_e": 2.01}, "Zr": {"coordination": 6.5, "bond_A": 2.147, "bader_charge_e": 2.69}, "O": {"coordination": 3.3, "bond_A": 2.147, "bader_charge_e": -1.35}}, "rms_shift_from_the_pure_phase_A": 0.23, "share_of_Hf_and_Zr_with_eight_bonds_of_those_that_vacancies_allow": 0.76}, "r²SCAN": {"a_b_c_A": [5.249, 5.123, 5.108]}, "PBEsol": {"a_b_c_A": [5.204, 5.097, 5.087]}, "LDA": {"a_b_c_A": [5.12, 5.053, 5.047]}, "gap_eV": {"r²SCAN+rVV10": 3.21, "r²SCAN": 3.29, "PBEsol": 2.88, "LDA": 2.71, "HSE06": 4.06}, "last_filled_and_first_empty_levels'_shifts_from_the_polar_phase_eV": {"HSE06": [-0.29, 0.52]}, "lowest_sites_found": [{"what": "anion vacancy", "bonded_sites": ["Sb", "Zr", "Zr", "Zr"], "nearest_dopant_A": 2.1}]}, "non-polar orthorhombic (Pbcn)": {"search": "PET-MAD relaxed 163 starts, of which 80 kept this phase, and r²SCAN+rVV10 refined 8.", "not_found": "In r²SCAN+rVV10 it relaxed to a structure nearer to the polar phase. It ended 0.10 Å rms from the pure polar phase, with 0 atoms over 0.7 Å from its sites, and 6% of the way to another variant of it. That end lies at +0.3 meV per formula unit from the polar phase."}}, "r²SCAN+rVV10_structure_of_the_polar_phase": {"cell_A": [[10.596, 0.0, 0.0], [0.0, 10.138, 0.0], [0.0, 0.0, 10.198]], "fractional_positions": {"Sb": "0.0215 0.9964 0.0136; 0.2322 0.4911 0.2547", "Zr": "0.0175 0.0104 0.4976; 0.9825 0.2405 0.2476; 0.9826 0.2440 0.7511; 0.0147 0.5190 0.9984; 0.0134 0.5074 0.4983; 0.9833 0.7383 0.2523; 0.9908 0.7379 0.7334; 0.2384 0.0091 0.2530; 0.2343 0.0095 0.7508; 0.2625 0.2415 0.9968; 0.2680 0.2386 0.5008; 0.2346 0.5097 0.7484; 0.2681 0.7403 0.0036; 0.2687 0.7419 0.4963; 0.5156 0.0097 0.9979; 0.5177 0.0103 0.5005; 0.4853 0.2396 0.2489; 0.4838 0.2441 0.7499; 0.5128 0.5103 0.9980; 0.5158 0.5102 0.5002; 0.4862 0.7423 0.2527; 0.4831 0.7439 0.7488; 0.7355 0.0114 0.2460; 0.7361 0.0126 0.7479; 0.7630 0.2459 0.9978; 0.7667 0.2423 0.4982; 0.7340 0.5052 0.2525; 0.7352 0.5111 0.7521; 0.7515 0.7406 0.0107; 0.7644 0.7449 0.5010", "O": "0.1299 0.1341 0.1184; 0.1181 0.1480 0.3734; 0.1359 0.1442 0.6251; 0.1117 0.1460 0.8758; 0.0596 0.4090 0.1749; 0.1817 0.4075 0.4317; 0.0669 0.4119 0.6779; 0.1828 0.4138 0.9321; 0.1118 0.6729 0.1098; 0.1118 0.6458 0.3775; 0.1348 0.6445 0.6205; 0.1153 0.6482 0.8668; 0.0637 0.9178 0.2008; 0.1865 0.9135 0.4360; 0.0662 0.9124 0.6847; 0.1922 0.9129 0.9375; 0.3865 0.0997 0.1233; 0.3689 0.1054 0.3770; 0.3857 0.1072 0.6259; 0.3628 0.1104 0.8736; 0.3079 0.3153 0.1879; 0.4331 0.3411 0.4307; 0.3168 0.3416 0.6800; 0.4310 0.3416 0.9321; 0.3996 0.6251 0.1141; 0.3752 0.6096 0.3799; 0.3836 0.6073 0.6261; 0.3642 0.6071 0.8731; 0.3154 0.8406 0.1861; 0.4344 0.8451 0.4308; 0.3159 0.8416 0.6795; 0.4362 0.8449 0.9246; 0.6337 0.1447 0.1237; 0.6174 0.1433 0.3735; 0.6350 0.1479 0.6244; 0.6100 0.1446 0.8748; 0.5603 0.4101 0.1800; 0.6812 0.4088 0.4302; 0.5676 0.4141 0.6853; 0.6841 0.4166 0.9301; 0.6355 0.6401 0.1301; 0.6186 0.6456 0.3777; 0.6361 0.6452 0.6279; 0.6130 0.6477 0.8779; 0.5732 0.9051 0.1724; 0.6846 0.9105 0.4260; 0.5691 0.9105 0.6782; 0.6967 0.9134 0.9296; 0.8830 0.1112 0.1202; 0.8674 0.1056 0.3721; 0.8863 0.1096 0.6211; 0.8523 0.1280 0.8638; 0.8126 0.3378 0.1816; 0.9318 0.3421 0.4245; 0.8165 0.3479 0.6725; 0.9267 0.3582 0.9216; 0.8766 0.6021 0.1264; 0.8636 0.6079 0.3764; 0.8843 0.6056 0.6248; 0.8693 0.6420 0.8781; 0.8219 0.8439 0.1751; 0.9341 0.8399 0.4385; 0.8212 0.8440 0.6837"}}, "notes_on_the_results": {"doubts": ["The single point of the polar phase gave no value in VASP.", "The single point of the monoclinic phase gave no value in VASP.", "The single point of the antipolar phase gave no value in VASP.", "The single point of the tetragonal phase gave no value in VASP."]}, "run_times": ["one phase's search with PET-MAD, and its r²SCAN+rVV10 relaxations in our DFT code, 20 runs (95 atoms): 369 to 3,039 s each on 8 vCPUs (AMD EPYC, Intel Xeon).", "tighter r²SCAN+rVV10 relaxations of the phases in our DFT code, 12 runs (95 atoms): 59 to 539 s each on 8 vCPUs (AMD EPYC, Intel Xeon).", "r²SCAN+rVV10 single points in our DFT code, with a search for lower electronic states and Bader charges (95 atoms): 2,042 s on 8 vCPUs (Intel Xeon).", "the phases, bands and saddle relaxed again in r²SCAN, in our DFT code, with steps from PET-MAD (95 atoms): 1,804 s on 8 vCPUs (Intel Xeon).", "tighter r²SCAN relaxations of the phases in our DFT code (95 atoms): 315 s on 8 vCPUs (Intel Xeon).", "r²SCAN single points in our DFT code, with a search for lower electronic states (95 atoms): 534 s on 8 vCPUs (AMD EPYC).", "the phases, bands and saddle relaxed again in PBEsol, in our DFT code, with steps from PET-MAD (95 atoms): 2,152 s on 8 vCPUs (Intel Xeon).", "tighter PBEsol relaxations of the phases in our DFT code (95 atoms): 146 s on 8 vCPUs (AMD EPYC).", "PBEsol single points in our DFT code, with a search for lower electronic states (95 atoms): 142 s on 8 vCPUs (AMD EPYC).", "the phases, bands and saddle relaxed again in LDA, in our DFT code, with steps from PET-MAD (95 atoms): 1,916 s on 8 vCPUs (AMD EPYC).", "tighter LDA relaxations of the phases in our DFT code (95 atoms): 268 s on 8 vCPUs (Intel Xeon).", "LDA single points in our DFT code, with a search for lower electronic states (95 atoms): 162 s on 8 vCPUs (Intel Xeon).", "HSE06 single points in our DFT code, with a search for lower electronic states (95 atoms): 1,998 s on 16 vCPUs (Intel Xeon).", "r²SCAN+rVV10 single points in our DFT code, with a search for lower electronic states, 2 runs (95 atoms): 83 to 127 s each on 16 vCPUs (AMD EPYC, Intel Xeon).", "HSE06 single points in our DFT code, with a search for lower electronic states (95 atoms): 13 s on one H100."]}